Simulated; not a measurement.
{"material": "amorphous SiO₂/largely crystalline HfO₂ with an oxide layer of 50% La and 50% Zr, at 3.6×10¹⁴ cations/cm²", "family": "thinner and thicker dipole layers between amorphous silica and largely crystalline hafnia", "design": {"dopant": "La", "codopant": "Zr", "share": 50, "cations": 4}, "added_cations_1e14_per_cm2": {"La": 1.81, "Zr": 1.81}, "method": "Learned potentials made this structure. NEP89 quenched the two films, and PET-MAD relaxed them, and then, with every mass set to 25 u, melted the middle of the stack at 5000 K, held it at 3200 K for 4.5 ps, cooled it to 1400 K in 9 ps and then to 100 K, and relaxed it. r²SCAN at 500 eV (PAW, Γ point, dipole correction) then relaxed it for up to 12 steps, towards 0.12 eV/Å. Atoms tagged 0 stayed where the potentials put them, and those tagged 2 moved as one body. The undoped stacks' and crystalline oxides' values were calculated beforehand in the DFT code, with the same PAW files. A threshold shift is the vacuum step of a blank, which is the same stack with a layer of HfO₂, less this stack's. The blank's layer has as many cations as this one. What HSE06 adds to the blank is taken from a blank with eight. No cell was tested for whether bonds still join the silica to the hafnia.", "check_against_measurements": "At this dose the method failed its check. With La, Al and Y, mean shifts from the blank were 0.165 V off, where predicting no shift gives 0.166, though the three came out in the measured order. From the stack with no layer, which wasn't the check's zero, they were 0.05 V off. The measured values were interpolated or scaled from other doses, and the other elements and quantities are unchecked at this one. Measured with La alone, in other stacks: −55 mV for each 10¹⁴/cm² (Suarez-Segovia et al., IEEE Electron Device Letters), and −0.35 V from a cap of unknown dose (Sato et al., VLSI Symposium 2008). No measured shift was compared for Zr.", "limits": "There is no silicon channel, gate metal or fixed charge, and the layer was put at the interface by hand. The potentials have no explicit long-range electrostatics. PET-MAD's energies favour large dipoles more than r²SCAN's do, so it probably exaggerates differences between layers. The slab's free faces can set its gap. The melt's height is fixed by an assumed volume for each oxide, which the added thickness mostly repeats.", "note": "This is one small glass. Its step scatters from glass to glass by 0.6 to 1.2 V, depending on the layer, so only the mean of many is a prediction. A state's shares are as the DFT code divides it among the atoms, and another division would give other shares.", "zero_of_the_shifts": "The blank only adds HfO₂ to HfO₂, which should shift nothing, yet its vacuum step lies 0.21 ± 0.05 V from that of the stack with no layer, for an unknown cause. So the zero of these shifts is unsure by about that much, and those from the blank were mostly more negative than the measured ones.", "threshold_shift_of_all_cells_V": {"mean": -0.257, "standard_error": 0.071, "cells": 127, "mean_from_the_stack_with_no_layer": -0.046}, "r2SCAN": {"vacuum_step_hafnia_less_silica_eV": -2.082, "slab_gap_eV": 3.872, "highest_filled_state_shares": {"O": 0.94, "Si": 0.02, "Hf": 0.02, "La": 0.02, "Zr": 0.0}, "lowest_empty_state_shares": {"O": 0.4, "Si": 0.0, "Hf": 0.59, "La": 0.0, "Zr": 0.01}, "threshold_shift_V": 0.204, "largest_force_left_eV_per_angstrom": 0.11, "dopants": {"La": {"effective_coordination_number": 4.26, "oxygen_bond_angstrom": 2.393, "share_of_its_oxygens_on_Si": 0.67, "share_of_its_oxygens_on_Hf": 0.33}, "Zr": {"effective_coordination_number": 4.16, "oxygen_bond_angstrom": 2.03, "share_of_its_oxygens_on_Si": 0.25, "share_of_its_oxygens_on_Hf": 0.62}}, "Si_O_Si_bridges": 43, "oxygens_on_one_Si": 12, "O_O_bonds": 0}, "structure_from_the_learned_potentials": {"cell_angstrom": [10.5, 10.5, 28.0], "elements": "O Si Si O O Si Si O O Si O O O O O O Si Si O O O O O Si O O O O O Si O O Si Si Si O O O O O Si O Si O O Si O Si O O O O O O Si Si Si O Si O Si O O O O O Si Si Si O O O O O Hf O O O O O Hf O Hf O Hf O O O O Hf O O O O O Hf O Hf Hf O Hf O O Hf Hf O O O O Hf O O Hf O O Hf Hf O Hf Hf O Hf Hf O O O Hf O O O O Hf O Hf O O Hf Hf O O O O O O O La O O Zr O O La Zr O O", "tags": "10001001011011011111001100001111101001110010110010011001110010110010011122221221212122121122222112222121121211221221121211111121211221122211111111111111111", "positions_angstrom": [[2.482, 3.575, 10.889], [0.858, 0.258, 6.675], [0.683, 7.931, 6.327], [0.767, 7.976, 7.957], [8.504, 6.213, 16.494], [5.648, 7.048, 6.582], [1.409, 3.101, 6.74], [3.592, 7.752, 12.516], [6.904, 7.275, 5.529], [7.03, 2.714, 15.632], [8.318, 10.223, 11.265], [8.52, 2.298, 8.203], [6.062, 6.286, 16.815], [6.846, 4.329, 15.227], [2.857, 6.079, 8.047], [8.28, 2.589, 16.794], [2.504, 4.994, 11.6], [7.165, 5.861, 15.632], [9.768, 7.422, 10.987], [0.077, 9.538, 12.66], [10.346, 3.455, 6.482], [1.143, 9.414, 5.793], [5.944, 3.13, 17.144], [9.503, 9.018, 11.526], [4.306, 6.373, 5.926], [8.108, 4.556, 6.981], [7.948, 8.412, 7.614], [8.141, 2.042, 5.729], [8.439, 2.781, 10.905], [7.609, 2.575, 9.543], [6.086, 7.233, 11.938], [2.313, 8.527, 9.689], [4.592, 6.846, 11.583], [8.178, 8.204, 5.993], [6.807, 10.49, 10.765], [1.36, 10.481, 8.198], [1.685, 6.778, 5.799], [0.407, 2.161, 10.47], [6.369, 9.385, 9.623], [10.191, 4.692, 10.912], [8.206, 0.493, 6.283], [6.148, 6.028, 7.73], [7.453, 6.986, 12.757], [6.993, 0.261, 7.378], [10.166, 2.804, 12.888], [9.947, 3.117, 11.324], [1.627, 2.932, 8.327], [8.802, 3.104, 6.806], [10.331, 9.574, 10.12], [5.395, 8.51, 7.311], [6.852, 3.969, 9.232], [7.056, 6.738, 14.31], [2.021, 6.093, 10.51], [9.749, 0.4, 6.797], [2.838, 5.842, 6.453], [1.9, 2.408, 9.873], [9.164, 5.951, 10.763], [5.818, 10.434, 12.046], [6.639, 9.308, 8.046], [1.596, 1.596, 6.107], [9.632, 2.623, 14.396], [2.412, 4.269, 6.167], [4.367, 7.083, 9.998], [6.61, 1.382, 9.938], [9.667, 7.594, 5.804], [8.064, 9.692, 5.288], [2.834, 6.969, 9.43], [0.899, 9.18, 9.048], [7.376, 5.182, 8.298], [8.424, 5.945, 9.296], [9.868, 4.003, 15.213], [2.856, 1.167, 10.122], [4.506, 6.468, 20.9], [4.176, 8.217, 22.711], [3.028, 9.968, 22.285], [6.985, 4.718, 22.665], [2.235, 8.288, 15.034], [9.429, 8.22, 22.708], [7.028, 9.971, 20.706], [8.426, 1.191, 18.879], [0.364, 1.218, 21.179], [1.793, 5.309, 13.035], [5.621, 4.717, 21.187], [8.405, 8.07, 18.483], [3.031, 2.967, 22.283], [1.733, 4.723, 22.661], [0.516, 6.437, 17.047], [7.034, 6.462, 20.704], [3.44, 3.005, 17.003], [7.17, 9.846, 18.546], [4.504, 2.968, 20.892], [4.502, 9.97, 20.901], [9.755, 6.471, 20.896], [1.731, 1.218, 22.651], [9.428, 4.723, 22.712], [2.022, 10.002, 18.512], [3.163, 1.227, 18.807], [8.284, 6.468, 22.288], [5.619, 1.22, 21.19], [9.426, 1.214, 22.707], [8.282, 2.969, 22.294], [5.662, 9.89, 17.186], [1.778, 2.972, 20.699], [2.015, 2.98, 18.566], [4.555, 4.728, 17.225], [7.034, 2.968, 20.707], [3.21, 10.41, 16.688], [9.754, 2.972, 20.903], [0.635, 4.734, 19.023], [9.812, 1.118, 17.352], [9.748, 9.968, 20.89], [6.987, 8.217, 22.657], [9.85, 8.276, 16.998], [1.778, 9.965, 20.698], [1.783, 6.467, 20.699], [7.306, 2.914, 18.673], [7.167, 6.477, 18.625], [4.173, 1.222, 22.711], [9.929, 4.676, 17.133], [3.03, 6.467, 22.286], [3.051, 8.11, 18.09], [4.664, 1.291, 17.29], [1.797, 6.568, 18.624], [3.104, 4.977, 18.532], [3.747, 5.948, 15.718], [0.62, 9.967, 16.994], [0.369, 4.722, 21.184], [5.936, 1.478, 15.46], [1.735, 8.22, 22.656], [0.64, 1.113, 19.008], [9.878, 8.551, 15.119], [8.282, 9.967, 22.287], [6.984, 1.222, 22.666], [0.807, 9.924, 14.454], [5.98, 8.121, 19.107], [4.175, 4.714, 22.706], [0.368, 8.221, 21.18], [5.616, 8.219, 21.187], [10.272, 1.239, 15.101], [5.881, 1.254, 18.983], [5.809, 4.798, 19.029], [8.409, 4.663, 18.554], [0.639, 8.286, 19.026], [8.284, 8.358, 12.75], [0.488, 2.899, 17.273], [3.354, 10.21, 11.748], [4.105, 5.339, 12.007], [8.143, 5.727, 12.034], [2.824, 6.66, 14.1], [2.4, 0.203, 13.614], [8.488, 10.036, 16.932], [6.977, 10.102, 14.17], [4.139, 8.701, 16.292], [5.184, 8.87, 14.68], [8.015, 2.222, 14.337]]}, "structure_after_r2SCAN": {"cell_angstrom": [10.5, 10.5, 28.0], "elements": "O Si Si O O Si Si O O Si O O O O O O Si Si O O O O O Si O O O O O Si O O Si Si Si O O O O O Si O Si O O Si O Si O O O O O O Si Si Si O Si O Si O O O O O Si Si Si O O O O O Hf O O O O O Hf O Hf O Hf O O O O Hf O O O O O Hf O Hf Hf O Hf O O Hf Hf O O O O Hf O O Hf O O Hf Hf O Hf Hf O Hf Hf O O O Hf O O O O Hf O Hf O O Hf Hf O O O O O O O La O O Zr O O La Zr O O", "tags": "10001001011011011111001100001111101001110010110010011001110010110010011122221221212122121122222112222121121211221221121211111121211221122211111111111111111", "positions_angstrom": [[2.424, 3.526, 10.88], [0.858, 0.258, 6.675], [0.683, 7.931, 6.327], [0.767, 7.976, 7.957], [8.45, 6.097, 16.341], [5.648, 7.048, 6.582], [1.409, 3.101, 6.74], [3.599, 7.746, 12.449], [6.904, 7.275, 5.529], [6.986, 2.608, 15.4], [8.333, 10.242, 11.305], [8.52, 2.298, 8.203], [6.014, 6.154, 16.609], [6.812, 4.226, 14.995], [2.857, 6.079, 8.047], [8.209, 2.449, 16.582], [2.389, 4.954, 11.551], [7.131, 5.74, 15.449], [9.853, 7.365, 10.943], [0.105, 9.458, 12.564], [10.346, 3.455, 6.482], [1.143, 9.414, 5.793], [5.89, 3.028, 16.904], [9.501, 8.966, 11.452], [4.306, 6.373, 5.926], [8.108, 4.556, 6.981], [7.948, 8.412, 7.614], [8.141, 2.042, 5.729], [8.441, 2.766, 10.888], [7.602, 2.572, 9.532], [6.084, 7.035, 11.818], [2.289, 8.525, 9.72], [4.555, 6.785, 11.533], [8.178, 8.204, 5.993], [6.834, 10.486, 10.758], [1.36, 10.481, 8.198], [1.685, 6.778, 5.799], [0.392, 2.063, 10.373], [6.417, 9.361, 9.633], [10.244, 4.622, 10.786], [8.206, 0.493, 6.283], [6.148, 6.028, 7.73], [7.462, 6.877, 12.62], [6.993, 0.261, 7.378], [10.244, 2.742, 12.777], [9.972, 3.058, 11.223], [1.627, 2.932, 8.327], [8.802, 3.104, 6.806], [10.234, 9.546, 10.025], [5.395, 8.51, 7.311], [6.852, 3.969, 9.232], [7.07, 6.677, 14.176], [1.968, 6.073, 10.466], [9.749, 0.4, 6.797], [2.838, 5.842, 6.453], [1.896, 2.356, 9.834], [9.237, 5.906, 10.69], [5.83, 10.394, 12.029], [6.639, 9.308, 8.046], [1.596, 1.596, 6.107], [9.608, 2.535, 14.231], [2.412, 4.269, 6.167], [4.328, 7.033, 9.962], [6.612, 1.372, 9.933], [9.667, 7.594, 5.804], [8.064, 9.692, 5.288], [2.792, 6.966, 9.412], [0.899, 9.18, 9.048], [7.376, 5.182, 8.298], [8.449, 5.945, 9.258], [9.799, 3.912, 15.06], [2.889, 1.148, 10.088], [4.455, 6.346, 20.668], [4.125, 8.096, 22.479], [2.976, 9.846, 22.053], [6.934, 4.596, 22.432], [2.201, 8.213, 14.9], [9.378, 8.099, 22.476], [6.976, 9.85, 20.473], [8.374, 1.082, 18.679], [0.313, 1.096, 20.946], [1.644, 5.281, 12.965], [5.569, 4.596, 20.954], [8.346, 7.964, 18.27], [2.979, 2.846, 22.05], [1.682, 4.602, 22.429], [0.489, 6.326, 16.818], [6.982, 6.34, 20.471], [3.384, 2.897, 16.778], [7.119, 9.733, 18.321], [4.452, 2.846, 20.66], [4.451, 9.849, 20.668], [9.704, 6.35, 20.663], [1.68, 1.096, 22.419], [9.377, 4.602, 22.479], [1.988, 9.887, 18.285], [3.114, 1.121, 18.588], [8.232, 6.347, 22.056], [5.567, 1.099, 20.958], [9.375, 1.092, 22.474], [8.231, 2.848, 22.061], [5.632, 9.793, 16.976], [1.727, 2.85, 20.466], [1.973, 2.864, 18.34], [4.494, 4.613, 17.031], [6.983, 2.847, 20.475], [3.178, 10.265, 16.506], [9.703, 2.85, 20.671], [0.576, 4.634, 18.805], [9.759, 1.004, 17.146], [9.697, 9.847, 20.658], [6.936, 8.096, 22.425], [9.802, 8.15, 16.793], [1.727, 9.844, 20.466], [1.731, 6.346, 20.466], [7.237, 2.791, 18.44], [7.127, 6.364, 18.401], [4.122, 1.101, 22.478], [9.887, 4.579, 16.952], [2.979, 6.346, 22.054], [3.012, 8.002, 17.936], [4.607, 1.17, 17.051], [1.763, 6.461, 18.396], [3.042, 4.841, 18.339], [3.669, 5.936, 15.625], [0.577, 9.856, 16.769], [0.318, 4.601, 20.952], [5.898, 1.373, 15.226], [1.684, 8.098, 22.423], [0.593, 0.981, 18.79], [9.782, 8.475, 14.934], [8.23, 9.846, 22.055], [6.933, 1.101, 22.434], [0.817, 9.85, 14.353], [5.918, 7.996, 18.869], [4.124, 4.592, 22.473], [0.317, 8.1, 20.948], [5.565, 8.098, 20.954], [10.224, 1.153, 14.952], [5.815, 1.156, 18.754], [5.744, 4.682, 18.806], [8.349, 4.533, 18.354], [0.581, 8.161, 18.796], [8.248, 8.272, 12.58], [0.427, 2.786, 17.088], [3.386, 10.202, 11.722], [3.975, 5.324, 12.032], [8.226, 5.636, 11.96], [2.771, 6.586, 13.953], [2.379, 0.203, 13.577], [8.43, 9.928, 16.719], [7.053, 9.957, 14.099], [4.129, 8.536, 16.121], [5.201, 8.706, 14.554], [7.998, 2.128, 14.125]]}, "run_times": ["melt and quench of 2 cells with the learned potential PET-MAD, 64 runs (155 atoms): 3,767 to 5,596 s each on 4 vCPUs (AMD EPYC, Intel Xeon).", "r²SCAN relaxation, 128 runs (155 atoms): 109 to 782 s each on 16 vCPUs (AMD EPYC, Intel Xeon).", "HSE06 single point, 3 runs (155 atoms): 532 to 714 s each on 16 vCPUs (AMD EPYC, Intel Xeon)."]}